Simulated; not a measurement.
{"formula": "Sc2MgRh3", "space_group": "P4/mmm", "property": "Bader charges", "method": {"name": "r²SCAN, with Bader's analysis of the density", "program": "our DFT code", "known_error": "In our tests on over 100 crystals, our DFT code's and VASP's mean charges of an element differed by 0.01 e in the median, and by about 0.3 e at most, in perchlorates, where our DFT code's match a calculation with all the electrons."}, "notes": ["Sites are numbered by element in the order of the structure's list, and are given only where an element's atoms differ by 0.05 e or more.", "A Bader charge is not an oxidation state: in a salt it's usually smaller, and in an alloy it also counts how the atoms share the space.", "Our own script averages the atoms' charges, and gives any maximum of the density on a bond between two like atoms of a non-metal or metalloid to those atoms.", "Electrons between the atoms, as in an electride, count as an atom's unless the density has a maximum there."], "values": {"mean_charges_e": {"Sc": 1.56, "Mg": 1.58, "Rh": -1.57}, "charges_of_unlike_sites_e": {"Rh1": -1.47, "Rh2": -1.61}, "mean_basin_volumes_Å3": {"Sc": 9.9, "Mg": 5.4, "Rh": 23.5}}, "structure": {"cell": {"a": 3.182, "c": 9.436}, "sites": [["Sc", "2g", 0, 0, 0.3268], ["Mg", "1a", 0, 0, 0], ["Rh", "1d", 0.5, 0.5, 0.5], ["Rh", "2h", 0.5, 0.5, 0.165]], "relaxed_in": "r²SCAN", "starting_structure": "a calculated one from the Open Quantum Materials Database"}, "ground_state": {"method": "r²SCAN", "program": "our DFT code", "energy_above_hull_meV_per_atom": 13, "magnetic_order": "none"}, "notes_on_the_results": {"notes": ["The remaining notes are on the crystal's structure and ground state.", "The crystal lies 13 meV per atom above another structure of this formula, one built by analogy with a form of Sc₂Rh₃Cd, in space group P-3m1."]}, "run_times": {"this_property": ["Our DFT code, r²SCAN single point with Bader charges (6 atoms, 968 k-points): 12 s on 4 vCPUs (AMD EPYC)."]}}